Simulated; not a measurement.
{"formula": "Na3Tl3PuBr8", "space_group": "R-3m", "property": "band gap", "method": {"name": "HSE06, without phonons or spin–orbit coupling", "program": "dft", "known_error": "We have no test on such magnets, and in our tests on four magnetic dioxides of actinides HSE06 missed the measured gap by 0.3 eV on average."}, "notes": ["Whether the gap is direct is judged in the zone of the magnetic cell, which is twice as large as the crystal's primitive cell and folds its bands.", "Spin–orbit coupling, which is left out, may narrow or close this gap.", "In our tests on 202 insulators with thallium, it took 0.15 eV off the gap in the median, and up to 1.0.", "HSE06 with spin–orbit coupling isn't set up here for magnets.", "The remaining notes are on the crystal's structure and ground state.", "A partly filled 5f shell has several states in r²SCAN, and a calculation can end in one that is up to 0.1 eV per atom above the lowest, with another gap and another ranking of the magnetic orders. In our tests, r²SCAN's volumes for metals with moments on plutonium ran from 6% too small to 10% too large.", "The ground state's moments on plutonium are the spins alone, without the orbital moments that spin–orbit coupling brings. The real moments on plutonium, and their order, may be quite different, and in many such metals they vanish.", "r²SCAN puts the filled 5f levels of plutonium too high and the empty ones too low, so the real gap may be much wider than r²SCAN's, as it was by 1.5 to 2 eV in our tests of three dioxides.", "r²SCAN+rVV10 can choose the wrong magnetic order, or give one to a crystal that really has none."], "caution": "The crystal's structure or ground state is in some doubt; see the notes after the results.", "values": {"band_gap_eV": 0.47, "gap_type": "direct", "least_direct_gap_eV": 0.47, "band_gap_with_spin_orbit_eV": null}, "structure": {"cell": {"a": 8.535, "c": 23.18}, "sites": [["Na", "9d", 0.5, 0, 0.5], ["Tl", "9e", 0.5, 0, 0], ["Pu", "3b", 0, 0, 0.5], ["Br", "6c", 0, 0, 0.2362], ["Br", "18h", 0.1685, 0.8315, 0.5714]], "relaxed_in": "r²SCAN+rVV10", "starting_structure": "a calculated one from the Alexandria database"}, "ground_state": {"method": "r²SCAN+rVV10", "program": "dft", "energy_above_hull_meV_per_atom": 87, "band_gap_eV": 0.06, "band_gap_with_spin_orbit_eV": 0.0, "magnetic_order": "antiferromagnetic", "kind_of_order_is_decided_in_this_method": false}, "notes_on_the_results": {"notes": ["The remaining notes are on the crystal's structure and ground state.", "The magnetic order is undecided, since the lowest states are too close to rank with confidence."]}, "run_times": {"this_property": ["HSE06 single point with band energies, 3 runs (30 atoms, 8 k-points, bands at 6 k-points, spin-polarised): 19 to 36 min each on 32 vCPUs (Intel Xeon), summing to 89 min.", "PBEsol+U single point, 2 runs (30 atoms, 4 k-points, spin-polarised): 36 to 83 s each on 4 vCPUs (Intel Xeon).", "PBEsol+U search for the lowest filling of the orbitals (30 atoms, 4 k-points, spin-polarised, light settings): 83 s on 4 vCPUs (Intel Xeon).", "Together these used 48 vCPU-hours."]}}